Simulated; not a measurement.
{"formula": "La3YO6", "space_group": "Ia-3", "property": "relaxed structure and formation energy", "method": {"name": "r²SCAN", "program": "dft", "known_error": "On oxides and halides in our tests, it missed measured formation enthalpies by 0.07 eV per atom and volumes by 1% on average. Its competing phases and elements may have used one too. Put on one zero, their energies agreed within 0.13 meV per atom in nine of ten, but about one magnetic run in fifty ended in another state."}, "notes": ["A learned potential took the relaxation's first steps, and DFT finished it. No distortion of lower symmetry was looked for, except any that an order of spins or orbitals brings, so the crystal may be unstable against one.", "The hull is built from a list of measured and predicted phases of these elements, in the same method. Most of those were relaxed by a learned potential and then loosely by DFT, which in a few left the potential's cell as it was.", "In our tests the cohesive energies of 22 transition metals missed by 0.4 eV per atom on average, and a compound carries its elements' errors in proportion.", "The formation energy is relative to double hcp La, hcp Y (ferromagnetic in r²SCAN, unlike the real metal; the moments lower that metal by about 40 meV per Y atom) and O₂ molecules.", "The gap in r²SCAN is typically 20 to 30% too narrow, by our tests."], "values": {"formation_energy_eV_per_atom": -3.706, "energy_above_hull_meV_per_atom": 23, "cohesive_energy_eV_per_atom": 7.0, "band_gap_eV": 3.48, "gap_is_direct": false, "least_direct_gap_eV": 3.73, "density_g_per_cm3": 5.7, "volume_Å3_per_atom": 17.52, "magnetic_order": "none", "dimensions_of_bonding": 3, "is_polar": false, "nearest_neighbours_Å": {"Y–O": 2.33, "La–O": 2.41}, "neighbours": {"La": "6 O (2 at 2.41, 2 at 2.43 and 2 at 2.46 Å)", "Y": "6 O at 2.33 Å [YO₆ octahedron, angles 79 to 101°]", "O": "1 Y at 2.33 Å and 3 La (1 at 2.41, 1 at 2.43 and 1 at 2.46 Å)"}, "shortest_distances_of_other_pairs_Å": {"La–Y": 3.72, "La–La": 3.73}, "lowest_mixture_of_other_formulas": [{"formula": "La2O3", "space_group": "P-3m1", "share_of_atoms": 0.75, "formation_energy_eV_per_atom": -3.683, "structure_is_from": "the Materials Project"}, {"formula": "Y2O3", "space_group": "Ia-3", "share_of_atoms": 0.25, "formation_energy_eV_per_atom": -3.871, "structure_is_from": "the Materials Project"}], "energy_above_that_mixture_meV_per_atom": 23}, "structure": {"cell": {"a": 11.192}, "sites": [["La", "24d", 0.2815, 0, 0.25], ["Y", "8a", 0, 0, 0], ["O", "48e", 0.0954, 0.1343, 0.6266]], "relaxed_in": "r²SCAN", "before_relaxation": {"source": "an ordered model of a disordered alloy, made by putting other elements into a structure from the Materials Project or the Crystallography Open Database and relaxing it with the learned potential PET-OMat", "space_group": "Ia-3", "cell": {"a": 11.216}, "sites": [["La", "24d", 0.2814, 0, 0.25], ["Y", "8a", 0, 0, 0], ["O", "48e", 0.0957, 0.1342, 0.6268]]}}, "notes_on_the_results": {"notes": ["Through its 6 O, La shares edges with 4 La and 2 Y, and corners with 4 La (La–O–La 122°) and 2 Y. Through its 6 O, Y shares edges with 6 La, and corners with 6 La.", "Another structure of this formula, one built by analogy in space group R-3, lies 20 meV per atom below the crystal. That structure has a formation energy of −3.726 eV per atom and 17.5 Å³ per atom, and is listed with 20 atoms in its primitive cell. On its own mesh of k-points, that structure's gap is 4.3 eV in r²SCAN.", "No moments survive from a start with parallel spins.", "The band gap is indirect, from H to Γ. The least direct gap lies at Γ."]}, "run_times": {"relaxation_and_ground_state": ["The learned potential PET-MAD, first guess at the structure, which DFT may not use (40 atoms): 13 s on 4 vCPUs (Intel Xeon).", "r²SCAN single point, 2 runs (40 atoms): 23 s (4×4×4 k-mesh) and 67 s (3×3×3 k-mesh, spin-polarised) on 4 vCPUs (Intel Xeon).", "r²SCAN relaxation (40 atoms, 3×3×3 k-mesh, 5 steps): 18 s on 4 vCPUs (Intel Xeon Platinum 8559C).", "r²SCAN single point with band energies, 3 runs (40 atoms, 3×3×3 k-mesh): from 12 s (bands at 14 k-points) to 21 s (bands at 25 k-points) on 16 vCPUs (AMD EPYC), summing to 52 s.", "Together these used 22 vCPU-minutes."]}}